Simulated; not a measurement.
{"material": "amorphous Sb₃₆Te₃₄Se₃₀", "nominal_atomic_percent": {"Sb": 36.0, "Se": 30.0, "Te": 34.0}, "how_its_cells_were_made": "A learned potential (a NEP) cooled 6 melts of about 100 atoms (starting temperature 1200 K) at 0.7 to 2.1 K/ps, under 0.3 GPa, and another, PET-MAD, annealed them. VASP, in r²SCAN+rVV10 without spin, then relaxed each glass's atoms and volume at 0 K. The melts were cooled under a load, which was chosen to bring six trial glasses near their measured densities. So fast a quench leaves more disorder than a real glass has, and the composition may really crystallise or unmix.", "cell": "Number 4 of 6. One cell's values scatter about the glass's.", "atoms_in_the_cell": {"Sb": 36, "Se": 30, "Te": 34}, "structure": {"method": "A learned potential's quench, last relaxed in r²SCAN+rVV10 by our DFT code.", "cubic_cell_side_angstrom": 14.898, "positions_angstrom": {"Sb": [[9.3, 5.36, 9.85], [10.51, 1.5, 7.63], [7.06, 0.49, 10.22], [9.64, 0.58, 13.59], [10.59, 10.12, 5.43], [12.59, 13.72, 4.72], [6.5, 9.63, 1.28], [3.4, 7.39, 6.62], [14.52, 10.13, 5.91], [6.92, 13.11, 14.17], [0.63, 6.39, 9.69], [1.45, 3.84, 3.68], [11.66, 12.91, 1.26], [9.52, 8.62, 12.48], [0.82, 2.24, 7.16], [10.14, 4.23, 4.18], [5.36, 2.67, 4.91], [2.57, 2.67, 14.67], [8.0, 14.04, 6.18], [13.65, 8.31, 13.08], [7.07, 8.39, 5.19], [7.5, 3.58, 1.43], [1.74, 13.35, 8.94], [3.57, 0.43, 2.64], [3.11, 10.34, 11.02], [0.28, 1.77, 11.46], [10.88, 8.21, 1.45], [11.66, 9.01, 9.03], [7.53, 9.22, 8.89], [1.28, 6.28, 0.72], [3.45, 5.71, 12.24], [14.88, 12.3, 12.57], [10.94, 5.05, 13.91], [3.13, 11.3, 5.15], [14.19, 0.57, 0.86], [13.38, 6.68, 3.98]], "Se": [[4.19, 0.3, 5.16], [3.67, 5.39, 0.01], [3.1, 6.11, 9.22], [5.88, 7.16, 7.35], [8.58, 9.62, 2.75], [8.55, 13.56, 12.09], [1.23, 0.34, 13.83], [13.09, 2.89, 12.83], [1.22, 10.11, 3.83], [7.64, 10.61, 14.01], [12.75, 0.44, 6.71], [11.37, 4.23, 6.61], [9.38, 13.99, 8.31], [8.76, 14.12, 0.83], [0.78, 6.28, 12.3], [9.08, 1.46, 5.48], [11.4, 7.07, 11.51], [11.9, 11.14, 7.39], [2.62, 3.11, 12.09], [2.47, 3.95, 6.16], [12.69, 6.35, 0.52], [1.66, 6.51, 3.27], [12.71, 9.97, 3.84], [3.9, 3.45, 2.79], [10.71, 6.76, 4.03], [14.3, 12.91, 1.47], [5.04, 0.4, 11.89], [2.6, 12.44, 12.42], [11.79, 0.36, 2.73], [0.32, 3.77, 0.69]], "Te": [[5.85, 1.8, 13.89], [8.84, 3.23, 11.75], [14.41, 10.07, 10.84], [1.06, 13.26, 6.24], [10.28, 3.01, 1.02], [6.01, 12.24, 2.33], [11.63, 10.17, 14.11], [0.3, 10.04, 0.01], [11.43, 1.96, 11.04], [9.6, 7.62, 7.53], [5.77, 2.53, 8.43], [13.28, 3.86, 4.85], [7.42, 5.23, 3.75], [5.81, 11.39, 10.77], [8.83, 6.76, 0.08], [12.12, 14.14, 13.68], [2.62, 1.17, 9.09], [2.42, 9.84, 7.62], [7.29, 6.92, 11.11], [9.76, 10.68, 10.32], [5.46, 13.38, 8.86], [4.31, 8.61, 13.0], [6.98, 10.9, 6.57], [9.9, 12.7, 4.38], [7.99, 4.03, 7.71], [6.89, 1.25, 2.94], [14.33, 3.77, 9.18], [14.03, 7.35, 6.62], [6.3, 4.39, 12.69], [4.52, 8.66, 4.01], [3.25, 12.44, 2.22], [2.89, 9.16, 0.45], [0.85, 0.74, 3.36], [14.11, 13.88, 10.15]]}}, "density": {"method": "The volume that VASP's r²SCAN+rVV10 gave after the learned potential's quench.", "known_error": "It was about 4% under the measured density in 32 chalcogenide glasses and films.", "g_per_cm3": 5.57}, "thermal_conductivity": {"method": "Calculated by the harmonic theory of Allen and Feldman, in r²SCAN+rVV10 without spin, by our plane-wave PAW DFT code. That relaxed the cell's atoms again at its volume, to 0.003 eV/Å, and found its force constants by perturbation theory, at 300 eV and Γ. They were interpolated to 4×4×4 wavevectors, with the long-ranged forces of the Born charges. A mode's diffusivity sums its couplings to the others by the heat flux, and we gave that sum's delta function a Gaussian's standard deviation of 0.3 meV, which is four spacings of the lower half of the modes. The modes have Bose–Einstein statistics, and the structure is frozen at every temperature. Anharmonicity, the long free paths of sound waves, any electrons' heat and a film's interfaces are left out.", "known_error": "It usually reads low, and it failed its check on changes. For about 35 chalcogenide glasses and films at room temperature, it gave a median of about 0.75 of the measured value, and 0.6 to 1.15 for eight in ten. Most bulk selenides read about 0.7, as did Ge₂Sb₂Te₅, the best-measured film, while one laboratory's films and two Te-rich glasses mostly read high. It followed the changes among bulk Ge–Ga–Se glasses, but among like tellurides it did worse than assuming none. Other temperatures are unchecked, and many such glasses soften or crystallise below 600 K.", "cautions": ["Some of these results are doubtful; see the notes after them."], "at_300_k_w_per_m_k": 0.181, "along_x_y_and_z_at_300_k_w_per_m_k": [0.171, 0.187, 0.186], "by_temperature_w_per_m_k": {"100 K": 0.167, "150 K": 0.175, "200 K": 0.179, "250 K": 0.18, "300 K": 0.181, "400 K": 0.182, "500 K": 0.183, "600 K": 0.183}, "notes_on_the_results": {"cautions": ["In this cell, some interpolated modes away from Γ are imaginary, and are left out."]}}, "dielectric_response": {"method": "Perturbation theory in r²SCAN+rVV10 by our DFT code, on one shifted k-point, with the ions' part from the harmonic modes at Γ. One soft mode can dominate that part in a cell.", "known_error": "These weren't checked against measurements, and defect levels in a quenched cell's gap can inflate them. In 99 chalcogenide cells the electronic constant was a median 6% above that of a method in VASP, and the static one 9%. In this cell, the program warned that the k-points may be too few for this response.", "electronic_dielectric_constant": 15.5, "static_dielectric_constant": 50.0, "mean_born_charges_e": {"Sb": 3.83, "Se": -2.59, "Te": -1.77}}, "notes_on_the_results": {"remarks": ["2 of the 6 melts showed Bragg peaks at first, and ended amorphous only when cooled again, faster."]}, "run_times": ["r²SCAN+rVV10 relaxation, perturbation theory with a field and Allen–Feldman sums in our DFT code (100 atoms): 3,279 s on 16 vCPUs (AMD EPYC)."]}